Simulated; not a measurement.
{"formula": "Cs2AlCl5", "space_group": "P2_1/c", "property": "relaxed structure and formation energy", "method": {"name": "r²SCAN+rVV10", "program": "dft"}, "notes": ["A learned potential took the relaxation's first steps, and DFT finished it. No distortion of lower symmetry was looked for, except any that an order of spins or orbitals brings, so the crystal may be unstable against one.", "The hull is built from a list of measured and predicted phases of these elements, in the same method. Most of those were relaxed by a learned potential and then loosely by DFT, which in a few left the potential's cell as it was.", "A label such as Cs1 counts that element's sites, in the structure's order.", "The formation energy is relative to bcc Cs, fcc Al and Cl₂ molecules.", "Our list of phases has no other structure of this formula, so none was compared.", "The gap of a halide in r²SCAN+rVV10 is typically 25 to 35% too narrow, by our tests."], "caution": "Some of these results are doubtful; see the notes after them.", "structure": {"cell": {"a": 12.967, "b": 8.744, "c": 9.618, "beta": 102.22}, "sites": [["Cs", "4e", 0.0092, -0.0085, 0.2572], ["Cs", "4e", 0.3469, 0.1654, 0.0873], ["Al", "4e", 0.3141, 0.6623, 0.0765], ["Cl", "4e", 0.095, 0.2475, 1.0261], ["Cl", "4e", 0.1807, 0.8112, 0.0352], ["Cl", "4e", 0.3123, -0.0181, 0.3953], ["Cl", "4e", 0.309, -0.0228, 0.7583], ["Cl", "4e", 0.4582, 0.707, 0.6195]], "relaxed_in": "r²SCAN+rVV10", "before_relaxation": {"source": "a calculated one from the Alexandria database", "space_group": "P2_1/c", "cell": {"a": 13.444, "b": 10.459, "c": 10.204, "beta": 110.66}, "sites": [["Cs", "4e", 0.015, 0.1131, 0.2205], ["Cs", "4e", 0.3748, 0.1551, 0.0855], ["Al", "4e", 0.3067, 0.5835, 0.054], ["Cl", "4e", 0.1138, 0.148, 0.9565], ["Cl", "4e", 0.144, 0.6323, 0.0204], ["Cl", "4e", 0.3112, 0.0385, 0.3847], ["Cl", "4e", 0.3742, 0.0249, 0.747], ["Cl", "4e", 0.4022, 0.7478, 0.5686]]}}, "values": {"formation_energy_eV_per_atom": -2.165, "energy_above_hull_meV_per_atom": 28, "cohesive_energy_eV_per_atom": 3.65, "band_gap_eV": 5.02, "gap_is_direct": true, "least_direct_gap_eV": 5.02, "density_g_per_cm3": 2.93, "volume_Å3_per_atom": 33.31, "magnetic_order": "none", "dimensions_of_bonding": 3, "is_polar": false, "nearest_neighbours_Å": {"Al–Cl": 2.13, "Cs–Cl": 3.27}, "neighbours": {"Cs1": "9 Cl at 3.45 to 4.11 Å [1 more Cl at 4.47 Å]", "Cs2": "9 Cl at 3.27 to 3.75 Å", "Al": "4 Cl (1 at 2.13, 1 at 2.14 and 2 at 2.15 Å) [AlCl₄ tetrahedron]", "Cl1": "5 Cs at 3.27 to 3.50 Å", "Cl2": "1 Al at 2.13 Å and 4 Cs (2 at 3.74, 1 at 3.75 and 1 at 4.07 Å)", "Cl3 and Cl5": "1 Al at 2.15 Å and 3 Cs at 3.48 to 3.87 Å", "Cl4": "1 Al at 2.14 Å and 3 Cs (1 at 3.51, 1 at 3.61 and 1 at 4.11 Å)"}, "lowest_mixture_of_other_formulas": [{"formula": "CsAlCl4", "space_group": "Pnma", "share_of_atoms": 0.75, "formation_energy_eV_per_atom": -2.144, "structure_is_from": "the Materials Project"}, {"formula": "CsCl", "space_group": "Pm-3m", "share_of_atoms": 0.25, "formation_energy_eV_per_atom": -2.341, "structure_is_from": "the Materials Project"}], "energy_above_that_mixture_meV_per_atom": 28}, "notes_on_the_results": {"notes": ["The crystal's relaxation moved far from the starting structure.", "Without a learned potential's first steps, DFT ends in a similar structure, which isn't clearly lower.", "No moments survive from a start with parallel spins.", "The band gap is direct, at Γ."], "on_the_method": {"known_error": "On compounds with a large volume per atom in our tests, it missed measured formation enthalpies by 0.06 eV per atom and volumes by 1.7% on average. Its competing phases and elements may have used any of our builds. Put on one zero, their energies agreed within 0.13 meV per atom in nine of ten, but about one magnetic run in fifty ended in another state."}}, "run_times": {"relaxation_and_ground_state": ["The learned potential PET-MAD, first guess at the structure, which DFT may not use (32 atoms): 23 s on 4 vCPUs (AMD EPYC).", "r²SCAN+rVV10 single point, 4 runs (32 atoms): from 17 s (36 k-points) to 34 s (12 k-points, spin-polarised) on 16 vCPUs (Intel Xeon), summing to 90 s.", "r²SCAN+rVV10 relaxation, 5 runs (32 atoms): from 11 s (8 k-points, 2 steps) to 1.9 min (12 k-points, 14 steps) on 16 vCPUs (Intel Xeon), summing to 3.6 min.", "r²SCAN+rVV10 single point with band energies, 2 runs (32 atoms, 12 k-points): 22 s (bands at 25 k-points) and 30 s (bands at 50 k-points) on 16 vCPUs (Intel Xeon).", "Together these used 97 vCPU-minutes."]}}